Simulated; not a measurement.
{"formula": "CsTi3Bi5", "space_group": "P6/mmm", "property": "Bader charges", "method": {"name": "r²SCAN+rVV10, with Bader's analysis of the density", "program": "our DFT code", "known_error": "In our tests on over 100 crystals, our DFT code's and VASP's mean charges of an element differed by 0.01 e in the median, and by about 0.3 e at most, in perchlorates, where our DFT code's match a calculation with all the electrons."}, "notes": ["Sites are numbered by element in the order of the structure's list, and are given only where an element's atoms differ by 0.05 e or more.", "A Bader charge is not an oxidation state: in a salt it's usually smaller, and in an alloy it also counts how the atoms share the space.", "Our own script averages the atoms' charges, and gives any maximum of the density on a bond between two like atoms of a non-metal or metalloid to those atoms.", "Electrons between the atoms, as in an electride, count as an atom's unless the density has a maximum there.", "The values leave out spin–orbit coupling."], "structure": {"cell": {"a": 5.782, "c": 9.396}, "sites": [["Cs", "1a", 0, 0, 0], ["Ti", "3g", 0.5, 0, 0.5], ["Bi", "1b", 0, 0, 0.5], ["Bi", "4h", "1/3", "2/3", 0.2419]], "relaxed_in": "r²SCAN+rVV10", "starting_structure": "a calculated one from the Open Quantum Materials Database"}, "values": {"mean_charges_e": {"Cs": 0.74, "Ti": 0.93, "Bi": -0.7}, "charges_of_unlike_sites_e": {"Bi1": -0.97, "Bi2": -0.64}, "mean_basin_volumes_Å3": {"Cs": 38.5, "Ti": 12.8, "Bi": 39.0}}, "ground_state": {"method": "r²SCAN+rVV10", "program": "our DFT code", "energy_above_hull_meV_per_atom": 0, "magnetic_order": "none"}, "run_times": {"this_property": ["Our DFT code, r²SCAN+rVV10 single point with Bader charges (9 atoms, 486 k-points): 21 s on 4 vCPUs (AMD EPYC)."]}}